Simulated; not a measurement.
{"formula": "Zr2MnZn3", "space_group": "R-3m", "property": "magnetic ground state among collinear orders", "method": {"name": "r²SCAN", "program": "dft", "known_error": "On metals of V to Ni other than oxides and halides in our tests, it told rightly whether a magnet has a net moment or is an antiferromagnet in 82 of 96, made strong magnets' net moments 14% too large on average, and gave moments to 13 of 22 that have no magnetic order. Its competing phases and elements may have used any of our builds. Put on one zero, their energies agreed within 0.13 meV per atom in nine of ten, but about one magnetic run in fifty ended in another state."}, "notes": ["The moments are spins alone, and a site's is that within a sphere whose radius is about 0.4 of its atom's shortest bond.", "Plain r²SCAN's moments in the antiferromagnetic metals that we tested were about right where the measured ones are large, but 1 to 2 μB too high where those are about 2 μB or less. Plain r²SCAN also gives moments, small or large, to many metals that have no magnetic order."], "caution": "Some of these results are doubtful; see the notes after them.", "structure": {"cell": {"a": 5.199, "c": 12.846}, "sites": [["Zr", "6c", 0, 0, 0.3723], ["Mn", "3a", 0, 0, 0], ["Zn", "9d", 0.5, 0, 0.5]], "relaxed_in": "r²SCAN", "starting_structure": "a calculated one from the Alexandria database"}, "values": {"magnetic_order": "antiferromagnetic", "kind_of_order_is_decided_in_this_method": true, "net_moment_μB_per_formula_unit": 0.0, "site_moments_μB": {"Zr": [0.62, -0.62], "Mn": [3.63, -3.63]}, "list_of_orders": [{"order": "the ground state's order (spins opposed in none of the Mn–Mn pairs at 5.21 Å and all at 5.24 Å)", "energy_meV_per_magnetic_atom": -103}, {"order": "parallel spins on Mn with Zr opposed", "energy_meV_per_magnetic_atom": 0}, {"order": "spins opposed in 2/3 of the Mn–Mn pairs at 5.21 Å and 2/3 at 5.24 Å", "energy_meV_per_magnetic_atom": 81}, {"order": "spins opposed in 2/3 of the Mn–Mn pairs at 5.21 Å and 1/3 at 5.24 Å", "energy_meV_per_magnetic_atom": 218}]}, "ground_state": {"method": "r²SCAN", "program": "dft", "energy_above_hull_meV_per_atom": 0}, "notes_on_the_results": {"notes": ["By their coarse meshes of k-points, the list's energies can be several meV off.", "Spins are parallel out to 5.20 Å, and opposed in all of the Mn–Mn pairs at 5.23 Å and in all at 7.37 Å. The spins form alternating (001) layers, 4.3 Å apart.", "This is the lowest state found from five collinear starts. The list's distances and energies, per Mn, are from rougher runs with fewer k-points, on the structure relaxed from parallel spins. With the two compared states relaxed and with the full k-points, this state lies 108 meV per Mn below the state whose large Mn spins are parallel."]}}